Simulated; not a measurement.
{"film": "amorphous In–Ga oxide (In:Ga = 2:1)", "defect": "one H in an oxygen vacancy", "series": "Single H atoms in oxygen vacancies in amorphous In–Ga oxide (In:Ga = 2:1), from site to site", "method": "Plane-wave PAW DFT in our DFT code, at the one k-point (¼, ¼, ¼) and at the film's own fixed lattice. r²SCAN found the structures, with the middle of a smooth cutoff at 330 eV in the searches and then at 540 eV. HSE06, DD-PBE0 and HISS are single points at those structures, at 510 eV. DD-PBE0 has 1/ε∞ = 0.259 of exact exchange, by the film's calculated ε∞, and HISS is a double range-separated hybrid. An even number of electrons was relaxed without spin, and then tested for a lower magnetic state in r²SCAN, but in the hybrids only at saddles with a narrow gap. \"HSE06, relaxed\" is no single point, but has each structure converged again in HSE06. At each charge DFT relaxed starting structures about the site, and for a full shell that stayed there a learned potential proposed more. The lowest form at the site was taken, which needn't be the lowest in the cell. Where hops were searched, it then settled, step by step, into any lower minimum that it reaches with its electrons kept, either over less than 0.2 eV or, if that minimum is no hop away, by a way no higher than its lowest hop. Values are for the settled form unless they say otherwise. Only forms with the H on metal were searched, and a hydroxyl beside trapped electrons may lie lower. Further electrons count as the defect's if a metal within 4.2 Å of the H has a good share of them, so their trap may be a new bond beside it. Some starts at −1 moved metals or an O by 1 to 3 Å to make room for one, and how fast such a form arises is unknown. The learned potential followed up only the first round of those starts, and only where that gave a new or lower form. A formation energy has the Fermi level at the conduction edge, counts O from ½O₂ and H from ½H₂ at rest, and has Kumagai and Oba's correction for a charge's images. A level (q/q′) is the Fermi level at which those charges tie. Levels are counted from the same method's conduction edge in the perfect cell, with its atoms at rest, so a negative one is in the gap and a positive one in the band. That edge is at Γ, from a 2×2×2 mesh. Electrons that spread over more than a quarter of the atoms are the band's, and give no value. Atoms' shares and charges, lengths and harmonic wavenumbers are r²SCAN's. A free energy adds the ideal gas and three modes for each atom that comes or goes, and no other change in the film's vibrations or edges. To see whether the glass itself had relaxed, each full shell's form was undone, with any missing O put back in the best of up to 25 holes. A form one hop away wasn't, and may include such a gain. It's the end of one of the lowest few hops, and others may end lower. In, Ga and Zn count as bonded to O within 2.65, 2.35 and 2.5 Å, and to H within 2.45, 2.2 and 2.25. A bond to O is broken or made if it passes that by 0.15 Å on both sides. Coordinates are in Å from the O, the vacant site, the H or the middle of two H.", "film's_making": "The film is modelled by 8 cubic, periodic and stoichiometric cells of 180 atoms, with no surface and no hydrogen of their own. A learned potential cooled each from a melt, at 10 K/ps from 1,900 to 700 K, at no pressure. r²SCAN relaxed the cells to zero pressure, though a cube keeps a shear stress of about 1 GPa, and aged them: it put a vacancy (neutral, and +2) or a proton at each O, or a hydride beside each metal atom, relaxed, undid that and relaxed again, and kept any form that was over 0.04 eV lower with no O–O or metal–metal bond. A wider search can still find lower ones. A sputtered or ALD film isn't made so, and its structure may differ.", "known_errors": "At 34 sites r²SCAN's search was repeated with twice the effort and another seed. Of their 60 forms, 49 kept their energy within 0.05 eV. Seven came out lower, by up to 0.4 eV (about 30% of r²SCAN's gap), and four higher, by up to 0.75. Forms in five compositions were relaxed again in cells eight times as large, in r²SCAN at the lower cutoff and with no new search. Some bare vacancies then gave their electrons to the band, and fell by 0.4 to 1.5 eV (30% of r²SCAN's gap or more), so the small cell can hold forms that a film wouldn't. They were all three neutral ones whose filled level lay within 0.3 eV of the conduction edge, three of 13 from there to 0.7, and seven of nine at +1 within 0.6, but none of 13 deeper forms. With electrons kept at the defect, 39 levels moved by 0.05 eV (root mean square; 4% of that gap), and 81 formation energies by 0.06, but 20 others, in which more than five atoms move over 0.5 Å, by 0.18 (15%). At the same structures, 16 r²SCAN levels differed in VASP by 0.04 eV, and 40 formation energies by 0.07 (root mean squares; 3 and 5% of the gap). From each method's conduction edge, 29 levels lay on average 0.57 eV higher in r²SCAN than in the RPA with G₀W₀'s edge, and 0.40 higher in HSE06 (19 and 14% of G₀W₀'s gap). DD-PBE0's and HISS's differed from the RPA's by 2 and 5% of it (root mean squares), though their gaps are 17% wider. Those tests were made before starts that rearrange the film were added at −1. With about twice the starts, that form's energy then stayed within 0.05 eV at 11 of 16 sites, fell at two, by up to 0.7 eV (about half of r²SCAN's gap), and rose at three, by up to 0.5. In cells eight times as large, 20 forms with two electrons trapped beside one H were relaxed again too. Five of the nine whose filled level lay over r²SCAN's conduction edge or within 0.3 eV of it gave them to the band, but none of 11 deeper ones. With their electrons kept, their levels moved by 0.05 eV (root mean square; 3% of r²SCAN's gap). ", "lab_check": "We found no measured thermodynamic level or formation energy of this defect in an amorphous film, so those and their trends with composition are unchecked. In crystalline ZnO, r²SCAN makes H on an O site a shallow donor, as is observed. Five of hydrogen's harmonic wavenumbers in crystalline ZnO and In₂O₃ were 5.3% from measured ones in r²SCAN (root mean square, with the stretches' anharmonicity taken out), which just misses our bar of 5%. This defect's two were 8% low and 5% high. HSE06's gap of amorphous InGaZnO₄ is 21% under measured ones, and DD-PBE0's and HISS's are 8 to 9% over.", "cell": {"atoms": "In48 Ga24 O108", "side_Å": 13.15, "film's_density_g/cm³": 6.44}, "site": "cell 2, site 149 (In4), an O that was chosen at random, apart from its cell's others", "that_O_in_the_perfect_film": {"its_metals_(and_how_many_O_each_has)": "In at 2.08 Å (6 O), In at 2.14 Å (6 O), In at 2.15 Å (6 O), In at 2.40 Å (7 O)", "Bader_charge_e": -1.29, "electron's_potential_energy_over_the_mean_at_O_eV": 0.27, "atoms_within_3.5_Å_xyz": "O 0.00 0.00 0.00; In 1.58 1.35 0.13; In -0.98 -1.13 1.53; In -1.13 0.92 -1.59; In 0.24 -2.16 -1.03; O 0.06 -0.59 -2.62; O -1.85 -2.02 -0.17; O 0.68 -2.54 1.07; O 2.46 0.31 -1.67; O 0.25 2.82 -1.16; O -2.74 1.36 -0.31; O 0.58 -0.29 3.03; O 3.02 -0.14 1.00; O 0.87 2.54 1.73; O -2.15 0.36 2.50"}, "cell's_gap_eV": {"r²SCAN": 1.54, "HSE06": 2.53, "DD-PBE0": 3.31, "HISS": 3.49, "HSE06, relaxed": 2.58}, "calculated_static_permittivity_in_the_correction": 14.8, "charges": [{"charge": "+1", "starting_structures": "24", "hydrogen_is": "H on metal", "hydrogen": [{"nearest_O_Å": 2.755, "its_metals": "In at 1.89 Å (5 O), In at 2.12 Å (5 O), In at 2.44 Å (5 O)", "Bader_charge_e": -0.5}], "from_the_chosen_site_Å": 0.3, "film's_change": {"furthest_move": "In by 0.55 Å", "move_over_0.5_Å": "1 In", "bonds_broken": "1 In–O", "bonds_made": "2 In–O"}, "atoms_within_3.5_Å_xyz": "H 0.00 0.00 0.00; In 1.51 1.14 -0.04; In -1.01 -1.36 1.28; In -1.14 0.89 -1.97; O -1.81 -2.00 -0.54; O 0.24 2.44 -1.27; O 0.04 -0.78 -2.66; O 0.62 -2.64 0.73; O 0.51 -0.51 2.77; In 0.18 -2.56 -1.34; O 0.75 2.35 1.58; O -2.74 1.13 -0.67; O 2.43 0.09 -1.85; O -2.19 0.13 2.18; O 2.99 -0.34 0.77; In -0.82 1.53 2.97", "H's_wavenumbers_cm⁻¹": [1354, 779, 670], "formation_energy_eV": {"r²SCAN": 2.67, "HSE06": 2.64, "DD-PBE0": 3.0, "HISS": 3.31, "HSE06, relaxed": 2.72}, "of_which_the_images'_correction_in_r²SCAN_eV": 0.1, "to_add_for_a_free_energy_eV": {"for its H, against 0.05 bar of H₂": {"100 °C": 0.29, "250 °C": 0.41}, "note": "Those two gases can't be in equilibrium together. In H₂, water sets a far lower potential for O, which wasn't calculated."}}, {"charge": "0", "starting_structures": "4, of which 3 gave electrons to the conduction band", "hydrogen_is": "H on metal", "hydrogen": [{"nearest_O_Å": 2.627, "its_metals": "In at 1.83 Å (5 O), In at 2.40 Å (5 O)", "Bader_charge_e": -0.48}], "trapped_electrons": {"of_the_highest_filled_level": "In with 4 O has 19% (and gains 0.38 e), In with 5 O has 8% (and gains 0.16 e), In with 5 O has 7% (and gains 0.13 e)", "closest_of_those_metals": "In–In at 3.24 Å, against 3.01 in the perfect film"}, "from_the_chosen_site_Å": 0.22, "film's_change": {"furthest_move": "O by 3.35 Å", "move_over_0.5_Å": "3 O, 1 Ga and 1 In", "bonds_broken": "4 In–O and 2 Ga–O", "bonds_made": "4 In–O and 2 Ga–O"}, "trapped_electrons'_Kohn–Sham_level_eV": {"r²SCAN": -0.15, "HSE06": -0.58, "DD-PBE0": -1.29, "HISS": -1.1, "HSE06, relaxed": -0.52}, "formation_energy_eV": {"r²SCAN": 5.77, "HSE06": 5.52, "DD-PBE0": 5.54, "HISS": 5.87, "HSE06, relaxed": 5.51}}, {"charge": "−1", "starting_structures": "98, of which 79 gave electrons to the conduction band, 5 trapped their charge elsewhere in the film and 2 went to another place or bonding", "hydrogen_is": "H on metal", "hydrogen": [{"nearest_O_Å": 2.637, "its_metals": "In at 1.86 Å (5 O), In at 2.04 Å (5 O)", "Bader_charge_e": -0.46}], "trapped_electrons": {"of_the_highest_filled_level": "In with 5 O has 20% (and gains 0.64 e), In with 4 O has 14% (and gains 0.52 e)", "closest_of_those_metals": "In–In at 3.01 Å, against 3.82 in the perfect film"}, "from_the_chosen_site_Å": 0.35, "film's_change": {"furthest_move": "O by 2.55 Å", "move_over_0.5_Å": "5 O, 1 In and 1 Ga", "bonds_broken": "3 In–O and 2 Ga–O", "bonds_made": "4 In–O and 2 Ga–O"}, "atoms_within_3.5_Å_xyz": "H 0.00 0.00 0.00; In 1.57 1.00 0.16; In -1.05 0.69 -1.61; O 0.39 -2.44 0.92; O 0.12 -0.98 -2.45; O 0.32 2.40 -1.11; O -2.69 0.96 -0.33; In -1.65 -1.99 1.36; In 0.47 -2.67 -1.14; O 0.88 2.17 1.79; O 2.51 -0.10 -1.61; O -2.11 -0.14 2.39; O 3.04 -0.48 1.01; O 0.75 -0.47 3.18", "H's_wavenumbers_cm⁻¹": [1328, 968, 707], "trapped_electrons'_Kohn–Sham_level_eV": {"r²SCAN": -0.61, "HSE06": -1.2, "DD-PBE0": -1.93, "HISS": -1.79, "HSE06, relaxed": -1.24}, "formation_energy_eV": {"r²SCAN": 5.18, "HSE06": 4.71, "DD-PBE0": 4.39, "HISS": 4.65, "HSE06, relaxed": 4.66}, "of_which_the_images'_correction_in_r²SCAN_eV": 0.02, "to_add_for_a_free_energy_eV": {"note": "Those two gases can't be in equilibrium together. In H₂, water sets a far lower potential for O, which wasn't calculated."}}], "level_(+1/−1)_from_the_conduction_edge_eV": {"r²SCAN": 1.26, "HSE06": 1.03, "DD-PBE0": 0.7, "HISS": 0.67, "HSE06, relaxed": 0.97}, "stable_charge_at_the_conduction_edge,_before_any_hop": {"r²SCAN": "+1", "HSE06": "+1", "DD-PBE0": "+1", "HISS": "+1", "HSE06, relaxed": "+1"}, "those_methods_agree_on_it": true, "formation_energy_of_this_site's_vacancy_with_no_H,_before_any_settling_elsewhere,_by_charge_eV": {"+2": {"r²SCAN": 2.84, "HSE06": 2.95, "DD-PBE0": 3.65, "HISS": 4.07, "HSE06, relaxed": 3.06}, "0": {"r²SCAN": 3.54, "HSE06": 3.28, "DD-PBE0": 3.33, "HISS": 3.79, "HSE06, relaxed": 3.28}}, "energy_of_filling_it_from_H₂,_for_each_H,_with_electrons_at_the_conduction_edge_eV": {"from charge 0 to +1": {"r²SCAN": -0.87, "HSE06": -0.63, "DD-PBE0": -0.33, "HISS": -0.48, "HSE06, relaxed": -0.56}, "from charge +2 to +1": {"r²SCAN": -0.17, "HSE06": -0.3, "DD-PBE0": -0.65, "HISS": -0.76, "HSE06, relaxed": -0.34}}, "notes": ["At charge 0, in r²SCAN, HSE06 and relaxed HSE06, the highest filled level lies over the conduction edge or within 0.6 eV of it, so in a larger cell the band may take its electrons.", "At charge −1, a start whose charge was trapped further off, and so doesn't count as this defect's, lay 0.5 eV lower in the search.", "At charge −1, the film doesn't go back once the defect is undone, but in r²SCAN stays 0.33 eV over where it began."], "note_on_the_runs": "A run of rough relaxations has up to four, with the time of all and the steps of the longest.", "run_times": ["rough r²SCAN relaxations of a search, in our DFT code, 8 runs (180 atoms): 46 to 234 s each on 8 vCPUs (AMD EPYC).", "relaxations with a learned potential, and not DFT (180 atoms): 3 s on one shared H100.", "rough r²SCAN relaxations of a search, in our DFT code, 39 runs (180 atoms): 81 to 3,129 s each on 4 vCPUs (AMD EPYC, AMD EPYC 9755, Intel Xeon).", "r²SCAN relaxation and single point, in our DFT code, 6 runs (180 atoms): 188 to 557 s each on 8 vCPUs (AMD EPYC, AMD EPYC 9755, Intel Xeon).", "single points in HSE06, DD-PBE0, HISS, with the search for lower states, in our DFT code (180 atoms): 2,169 s on 16 vCPUs (Intel Xeon).", "HSE06 relaxation and single point, in our DFT code (180 atoms): 966 s on 16 vCPUs (Intel Xeon).", "r²SCAN force constants by finite differences, in our DFT code, 3 runs (180 atoms): 290 to 316 s each on 8 vCPUs (AMD EPYC 9755, Intel Xeon).", "single points in HSE06, DD-PBE0, HISS, with the search for lower states, in our DFT code, 2 runs (180 atoms): 59 to 106 s each on one H100.", "HSE06 relaxation and single point, in our DFT code, 2 runs (180 atoms): 28 to 51 s each on one H100.", "the molecule O₂ in each method, in our DFT code (2 atoms): 82 s on one H200.", "the molecule H₂ in each method, in our DFT code (2 atoms): 61 s on one H200.", "single points in HSE06, DD-PBE0, HISS, with the search for lower states, in our DFT code (180 atoms): 37 s on one H200.", "HSE06 relaxation and single point, in our DFT code (180 atoms): 24 s on one H200.", "single points in r²SCAN, HSE06, DD-PBE0, HISS, with the search for lower states, in our DFT code (180 atoms): 130 s on one H200.", "single points in HSE06, with the search for lower states, in our DFT code (180 atoms): 37 s on one H200."]}